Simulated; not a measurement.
{"formula": "K2Ni3Se4", "space_group": "Fddd", "property": "effective masses", "method": {"name": "r²SCAN without spin–orbit coupling or phonons, as the bare bands' conductivity masses, averaged over each edge's carriers at 300 K", "program": "The DFT code and BoltzTraP2 26.3.1", "known_error": "We have no test on the edges of a gap that may lie between d levels, whose masses depend strongly on the functional."}, "notes": ["A carrier's mass is the harmonic mean over directions.", "The distance to the next band is the least at one k-point, among the states within 0.1 eV of the edge.", "Values are capped at 50 mₑ. A heavier mass is only rough, and the interpolation's noise can make it far too light.", "Coordinates of k are in the reciprocal axes of the conventional cell."], "caution": "Some of these results are doubtful; see the notes after them.", "structure": {"origin_choice": 2, "cell": {"a": 6.006, "b": 10.458, "c": 26.767}, "sites": [["K", "16g", 0.125, 0.125, 0.5497], ["Ni", "8a", 0.125, 0.125, 0.125], ["Ni", "16g", 0.125, 0.125, 0.3743], ["Se", "32h", 0.1204, 0.2917, 0.0675]], "relaxed_in": "r²SCAN", "starting_structure": "a calculated one from the Materials Project"}, "values": {"electron_mass_mₑ": 1.1, "electron_masses_by_direction_mₑ": {"along c": 0.96, "along b": 0.97, "along a": 1.6}, "electron_density_of_states_mass_mₑ": 3.1, "effective_density_of_conduction_states_at_300_K_per_cm3": 1.4e+20, "conduction_bottom_at": "near k = (0.24, 0.67, 0)", "distance_to_the_next_conduction_band_eV": 0.1, "hole_mass_mₑ": 1.5, "hole_masses_by_direction_mₑ": {"along a": 0.99, "along b": 1.0, "along c": "over 50"}, "hole_density_of_states_mass_mₑ": 3.6, "effective_density_of_valence_states_at_300_K_per_cm3": 1.7e+20, "valence_top_at": "near k = (0.67, 0, 0)", "distance_to_the_next_valence_band_eV": 0.0}, "ground_state": {"method": "r²SCAN", "program": "dft", "energy_above_hull_meV_per_atom": 0, "magnetic_order": "none"}, "notes_on_the_results": {"notes": ["Holes, whose edge lies at a point near k = (0.67, 0, 0): 0.99 mₑ along a, 1.03 along b and 55 along c, with a harmonic mean of 1.50. Their density-of-states mass, with all bands and valleys, is 3.61 mₑ. At the edge's own wavevector, the next band lies 0.04 eV lower. Among the states within 0.1 eV of the edge, that vertical distance falls to zero.", "The gap of these bands, 0.63 eV, is well under HSE06's with spin–orbit coupling, 1.67, but HSE06 can overstate the gaps of such compounds, so either may be the nearer.", "The remaining notes are on the crystal's structure and ground state.", "At its size, the gap in r²SCAN is typically 20 to 40% too narrow, by our tests, and can be under half the real one."]}, "run_times": {"this_property": ["r²SCAN single point with band energies, 6 runs (18 atoms, 75 k-points): from 14 s (bands at 32 k-points) to 66 s (bands at 320 k-points) on 16 vCPUs (AMD EPYC), summing to 3.6 min.", "r²SCAN single point with band energies (18 atoms, 75 k-points, bands at 1 k-point): 20 s on 4 vCPUs (AMD EPYC).", "BoltzTraP2, band interpolation and Boltzmann transport (18 atoms, 9 bands, 532 irreducible k-points): 14 s on 4 vCPUs (AMD EPYC).", "Together these used 60 vCPU-minutes."]}}